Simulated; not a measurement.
{"material": "amorphous Al₅₆Zr₃₉Ti₅ oxide", "nominal_atomic_percent": {"Al": 20.59, "O": 63.24, "Ti": 1.84, "Zr": 14.34}, "how_its_cells_were_made": "The learned potential PET-MAD-S 1.6 cooled 6 melts of about 99 atoms (starting temperature 3500 to 4100 K) at 78 to 91 K/ps, with its pressure corrected to DFT's, to 45% of their starting temperature, and then to 300 K in a few ps. VASP, in r²SCAN+rVV10 without spin, then relaxed each glass's atoms and volume at 0 K. Springs kept the hot anions from pairing. So fast a quench leaves more disorder than a real glass has, and the composition may really crystallise or unmix.", "cell": "Number 4 of 6. One cell's values scatter about the glass's.", "atoms_in_the_cell": {"Al": 22, "O": 65, "Ti": 1, "Zr": 15}, "structure": {"method": "A learned potential's quench, last relaxed in r²SCAN+rVV10 by our DFT code.", "cubic_cell_side_angstrom": 10.686, "positions_angstrom": {"Al": [[7.16, 0.92, 6.31], [0.45, 9.86, 4.04], [5.86, 2.03, 8.53], [4.61, 2.66, 5.58], [0.61, 2.05, 4.4], [7.36, 7.01, 1.97], [8.59, 8.16, 10.2], [8.56, 3.44, 8.11], [3.08, 3.65, 8.45], [8.63, 3.28, 5.39], [8.53, 1.04, 3.36], [2.36, 1.54, 6.98], [1.64, 6.2, 7.74], [2.3, 1.05, 10.16], [8.87, 6.37, 7.56], [2.95, 8.74, 2.63], [10.56, 10.09, 9.99], [0.14, 7.17, 2.06], [6.53, 9.24, 3.21], [7.56, 0.46, 9.87], [10.65, 7.67, 5.33], [4.87, 2.17, 0.39]], "O": [[0.3, 3.31, 1.68], [3.09, 4.93, 1.14], [8.86, 2.09, 6.88], [8.42, 10.21, 6.41], [7.65, 1.82, 4.74], [2.82, 4.79, 4.24], [0.85, 9.88, 8.45], [8.88, 7.99, 8.46], [5.87, 2.21, 6.73], [7.29, 9.38, 9.94], [7.25, 2.94, 9.19], [3.62, 8.18, 6.76], [5.76, 0.81, 10.31], [3.29, 3.02, 6.73], [9.14, 6.92, 5.8], [7.92, 4.52, 4.15], [5.25, 6.09, 5.76], [10.01, 8.78, 0.3], [4.46, 2.83, 9.27], [10.6, 5.91, 7.98], [3.18, 1.8, 0.81], [3.93, 1.15, 4.94], [0.2, 9.43, 5.76], [8.44, 0.83, 0.64], [0.86, 1.47, 6.06], [2.07, 2.02, 8.68], [4.2, 7.53, 0.1], [5.99, 9.99, 6.16], [8.45, 2.58, 2.42], [6.34, 8.53, 1.6], [5.32, 8.61, 8.63], [8.97, 4.29, 0.58], [6.93, 7.55, 3.79], [0.1, 8.19, 3.6], [10.0, 3.01, 9.23], [6.87, 0.54, 8.17], [9.27, 0.16, 8.99], [0.38, 6.28, 0.41], [3.76, 9.87, 1.52], [5.87, 3.54, 0.76], [0.66, 0.76, 0.11], [1.88, 4.82, 9.25], [6.78, 5.34, 1.99], [2.17, 7.49, 8.88], [8.51, 5.2, 8.95], [3.27, 5.52, 7.34], [7.93, 10.16, 3.27], [0.57, 5.56, 2.94], [9.09, 6.64, 2.34], [2.06, 2.23, 3.42], [1.35, 6.81, 6.02], [5.53, 5.49, 9.19], [5.32, 1.74, 2.24], [2.99, 10.6, 6.97], [7.67, 6.85, 0.17], [5.03, 10.02, 3.64], [3.2, 10.21, 9.67], [7.01, 7.05, 7.16], [8.27, 4.54, 6.64], [5.26, 3.63, 4.31], [1.88, 7.74, 1.69], [10.18, 3.38, 4.47], [2.15, 10.07, 3.59], [10.3, 0.71, 3.72], [3.58, 7.92, 4.05]], "Ti": [[2.63, 9.24, 8.25]], "Zr": [[10.12, 0.22, 7.09], [6.44, 3.42, 2.78], [10.45, 4.96, 9.78], [7.19, 9.12, 7.78], [6.98, 4.92, 10.46], [2.01, 4.15, 2.56], [5.15, 9.25, 0.03], [2.53, 6.51, 0.12], [9.74, 2.23, 0.47], [9.47, 4.59, 2.63], [3.25, 6.34, 5.24], [5.01, 6.73, 7.8], [4.17, 9.74, 5.44], [3.64, 0.87, 2.83], [7.21, 6.18, 5.19]]}}, "density": {"method": "The volume that VASP's r²SCAN+rVV10 gave after the learned potential's quench.", "known_error": "It was 4% from the measured density (root mean square) in 45 oxide glasses and dense films.", "g_per_cm3": 4.15}, "thermal_conductivity": {"method": "Calculated by the harmonic theory of Allen and Feldman, in r²SCAN+rVV10 without spin, by our plane-wave PAW DFT code. That relaxed the cell's atoms again at its volume, to 0.003 eV/Å, and found its force constants by perturbation theory, at 500 eV and Γ. They were interpolated to 4×4×4 wavevectors, with the long-ranged forces of the Born charges. A mode's diffusivity sums its couplings to the others by the heat flux, and we gave that sum's delta function a Gaussian's standard deviation of 1.3 meV, which is four spacings of the lower half of the modes. The modes have Bose–Einstein statistics, and the structure is frozen at every temperature. Anharmonicity, the long free paths of sound waves, any electrons' heat and a film's interfaces are left out.", "known_error": "It usually reads low, and it failed its check on films. For about 55 bulk oxide glasses at room temperature, it gave a median 0.8 of the measured value, and 0.65 to 1.1 for eight in ten. About a quarter of those were measured as diffusivities, which we multiplied by our own heat capacities. For 19 oxide and nitride films the median was 0.8 too, but that range was 0.5 to 1.6, and it predicted the changes between one laboratory's films no better than assuming none. In–Zn and In–Ga–Zn oxides read 0.45 to 0.75, and no oxide of Hf or Zr could be checked. Other temperatures are nearly unchecked, and the cold values can be much lower still, as Si₃N₄'s was at 100 K.", "at_300_k_w_per_m_k": 1.09, "along_x_y_and_z_at_300_k_w_per_m_k": [1.09, 1.1, 1.08], "by_temperature_w_per_m_k": {"100 K": 0.476, "150 K": 0.703, "200 K": 0.873, "250 K": 0.998, "300 K": 1.09, "400 K": 1.21, "500 K": 1.28, "600 K": 1.32}}, "dielectric_response": {"method": "Perturbation theory in r²SCAN+rVV10 by our DFT code, on a shifted 2×2×2 mesh, with the ions' part from the harmonic modes at Γ. One soft mode can dominate that part in a cell.", "known_error": "These weren't themselves checked against measurements. In 356 oxide cells both constants were a median 2% above those of a method in VASP, whose static constant erred by about 25% against measured oxides. That one was 1.6 to 1.8 times too high for five of nine films with much La or Zr, and only 0.4 to 0.6 of the four highest measured constants, those of Nb₂O₅, SrTa₂O₆, LaLuO₃ and a bismuth borate.", "electronic_dielectric_constant": 3.62, "static_dielectric_constant": 13.4, "mean_born_charges_e": {"Al": 2.91, "O": -2.16, "Ti": 4.48, "Zr": 4.78}}, "run_times": ["r²SCAN+rVV10 relaxation, perturbation theory with a field and Allen–Feldman sums in our DFT code (103 atoms): 517 s on 16 vCPUs (AMD EPYC)."]}